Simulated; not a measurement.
{"fragment": "Co(iPr-dad)2", "formula": "CoC16H32N4", "abbreviations": {"iPr-dad": "1,4-diisopropyl-1,4-diazabutadiene, C8H16N2"}, "face": "CoSi₂(111)", "about": "Part of a network of reactions for the thermal atomic layer deposition of CoSi2 on itself. The slab was cut from the crystal at rev-vdW-DF2's lattice (a = 5.349 Å), and is 10.7 Å thick, with its lowest 50% of atoms held and Si outermost. In rev-vdW-DF2 it had the lowest surface energy of 18 endings of 9 low-index faces that aren't polar, each in its smallest cell, at chemical potentials midway between those of the film's equilibria with its two neighbouring solids. In rev-vdW-DF2's tests of this slab with Cl, CO and an adatom, a finer k-mesh than the energies' moved an energy of adsorption by up to 0.02 eV (1.6%), a wider cell (where the site was the same) by 0.01 eV (1.2%), and more held layers by 0.09 eV (7.5%), where the percentages are of those energies' mean size.", "method": "Plane-wave PAW DFT. rev-vdW-DF2 made the structures and vibrations, from starts that learned potentials proposed, and r²SCAN+rVV10, optB88-vdW and RPBE are single points on those structures. optB88-vdW is close kin to rev-vdW-DF2, so their agreement shows little, and RPBE has no dispersion, so it binds large fragments too weakly. A star marks what is adsorbed. Each fragment is alone in its cell on a clean face, where a film that grows is crowded and rough. Energies are electronic, with no zero-point energy unless they say so. The slab is Co48Si96, with its lowest 72 atoms held, in a cell of 1.49 nm² by 32.5 Å, with a dipole correction. Its k-mesh is 2×2 shifted for structures and 3×3 shifted for energies, which are extrapolated from a Gaussian smearing of 0.2 eV. Each energy had a search for lower electronic states. rev-vdW-DF2's also tested for a magnet, and the other methods have spin only where it found one. Free molecules and solids were relaxed in rev-vdW-DF2 too, in cells and meshes of their own, and each method has one cutoff for them and the slab. Atoms count as bonded within 1.22 times the sum of their covalent radii plus 0.1 Å, and hollows of different stacking aren't told apart. Wavenumbers are with the slab held still, so by the reduced mass the stretch of a bond to one of its atoms is too low, by up to about half where that atom is much the lighter.", "search": "The learned potential PET-MAD relaxed 112 starts, which were made by bringing the free molecule down onto the face, so a form that lies behind a barrier isn't among them. It then tried 96 changes to the lowest. Another learned potential relaxed 144 more starts. DFT relaxed 4 of the proposed structures. Its metal stayed off the slab. ", "known_errors": ["Against 9 binding energies of H, O and small molecules on Ru, Rh and Ir, derived from measurements, the mean absolute error was 0.33 eV (29% of the mean size) in rev-vdW-DF2, 0.49 (43%) in r²SCAN+rVV10, 0.33 (29%) in optB88-vdW and 0.29 (25%) in RPBE. In rev-vdW-DF2, all of them were too strong. RPBE's error is mostly that of NH₃ and two alkanes, which it binds too weakly or not at all. In rev-vdW-DF2, 7 differences between them of over 0.2 eV (0.61 on average) were 25% off, and 100% had the right sign. So rev-vdW-DF2 missed our pass mark (0.2 eV and 25%, with differences under 50% off and 85% right in sign). Trends between faces are barely tested. No measured case had a halogen, a precursor or a large ligand, or was on Mo or a compound.", "In all 26 whole reactions that were checked against tabulated enthalpies (of metal halides, carbonyls and RuO₄), all four methods put the way from the gaseous precursor to the film too far uphill, by a mean 1.6 to 1.9 eV a molecule (47% to 57% of the mean size). Their spread doesn't show this error, and how it's shared among the steps is unknown.", "A random 75 early fragments were searched again, about three times as hard and from another seed. In rev-vdW-DF2 that found a state over 0.1 eV lower (3% of a mean formation energy) in 6 of them, by at most 0.8 eV. The larger ones among them had had about 50 to 65 starts on PET-MAD, where later ones have 112."], "adsorption_energy_eV": {"reaction": "Co(iPr-dad)2(g) → Co(iPr-dad)2*", "unpaired_electrons_in_the_gas": 1, "rev-vdW-DF2": -1.5, "r²SCAN+rVV10": -1.44, "optB88-vdW": -1.7, "RPBE": 0.4, "range": "2.10 eV, 167% of their mean size (0.26 eV without RPBE)", "signs": "differ, but only by RPBE's"}, "formation_energy_eV": {"reaction": "Co(solid) + 16 CH4(g) + 4 NH3(g) → Co(iPr-dad)2* + 22 H2(g)", "rev-vdW-DF2": 14.52, "r²SCAN+rVV10": 16.41, "optB88-vdW": 13.92, "RPBE": 20.03, "range": "6.11 eV, 38% of their mean size (2.49 eV without RPBE)", "signs": "agree"}, "desorption": {"about": "Whole, by detailed balance with an ideal gas, assuming that every collision sticks with no barrier, on 15 sites a nm². It may react sooner. The adsorbate's atoms vibrate harmonically on a rigid slab, with imaginary modes and those under 50 cm⁻¹ raised to that, which understates the entropy of what is loosely bound.", "°C": [200, 300, 400], "rev-vdW-DF2_zero_point_change_on_adsorbing_eV": 0.06, "free_energy_of_adsorption_at_10_Pa_eV": {"rev-vdW-DF2": [0.16, 0.5, 0.82], "r²SCAN+rVV10": [0.22, 0.55, 0.88], "optB88-vdW": [-0.04, 0.29, 0.62]}, "log10_rate_constant_per_s": {"rev-vdW-DF2": [5.4, 8.0, 9.7], "r²SCAN+rVV10": [6.0, 8.4, 10.2], "optB88-vdW": [3.2, 6.2, 8.2], "range": [2.8, 2.2, 2.0]}, "unbound_at_this_structure_or_too_weakly_bound_for_a_rate_in": ["RPBE"]}, "in_rev-vdW-DF2": {"bonded": "no bond to the slab", "bonds_to_the_slab_Å": "none, and the nearest contact is 2.76 Å", "own_bonds_Å": {"C2–C6": 1.53, "C6–C8": 1.53, "Co1–N12": 1.85, "C6–N12": 1.48, "N12–C13": 1.33, "C13–C15": 1.41, "Co1–N17": 1.87, "C15–N17": 1.33, "N17–C18": 1.47, "C18–C20": 1.53, "C18–C24": 1.53, "C28–C32": 1.53, "C32–C34": 1.53, "Co1–N38": 1.88, "C32–N38": 1.48, "N38–C39": 1.33, "C39–C41": 1.43, "Co1–N43": 1.9, "C41–N43": 1.32, "N43–C44": 1.48, "C44–C46": 1.53, "C44–C50": 1.52}, "bader_charge_e": 0.33, "bader_charges_e": {"Co1": 0.97, "C2": 0.02, "C6": 0.33, "C8": 0.01, "N12": -1.04, "C13": 0.47, "C15": 0.47, "N17": -1.05, "C18": 0.35, "C20": 0.02, "C24": 0.03, "C28": 0.02, "C32": 0.34, "C34": 0.01, "N38": -1.06, "C39": 0.45, "C41": 0.5, "N43": -1.09, "C44": 0.32, "C46": 0.02, "C50": 0.02}, "work_function_eV": {"clean": 5.15, "with_it": 3.61}, "moment_of_the_cell_μB": 0.41, "largest_move_of_a_slab_atom_Å": 0.06, "wavenumbers_cm-1": "29 32 42 43 48 56 61 64 69 77 92 103 107 112 116 134 138 172 182 196 203 212 225 231 236 243 246 252 261 269 286 295 308 325 331 341 371 383 398 407 432 451 472 492 497 519 520 539 587 589 624 675 684 746 772 814 822 824 833 854 862 896 900 901 907 920 922 926 927 933 940 993 1014 1058 1063 1085 1098 1099 1109 1112 1113 1121 1130 1148 1152 1157 1159 1216 1224 1260 1272 1282 1287 1297 1298 1317 1323 1336 1340 1342 1344 1350 1359 1361 1363 1368 1381 1415 1420 1422 1425 1426 1427 1430 1431 1435 1436 1439 1441 1443 1447 1449 1449 1458 1461 1470 1478 2824 2903 2908 2931 2932 2937 2937 2939 2940 2942 2945 2975 2996 2998 3001 3002 3003 3005 3006 3008 3012 3013 3014 3016 3019 3019 3021 3041 3042 3082 3096 3106", "poses_and_their_eV_above_it_on_the_structures_mesh": [["no bond to the slab", 0.0], ["no bond to the slab", 0.09]], "structure_Å": "Co1 0.00 0.00 4.28; C2 -2.22 3.46 4.15; H3 -2.64 4.05 3.32; H4 -1.96 4.15 4.96; H5 -2.99 2.77 4.51; C6 -0.98 2.71 3.64; H7 -1.28 2.08 2.78; C8 0.11 3.68 3.17; H9 0.40 4.37 3.98; H10 -0.27 4.28 2.33; H11 1.00 3.13 2.83; N12 -0.44 1.77 4.64; C13 0.05 2.24 5.78; H14 -0.03 3.29 6.06; C15 0.72 1.28 6.55; H16 1.08 1.46 7.57; N17 0.85 0.10 5.94; C18 1.29 -1.10 6.67; H19 1.93 -1.66 5.97; C20 2.11 -0.80 7.93; H21 2.96 -0.13 7.71; H22 2.52 -1.75 8.31; H23 1.50 -0.36 8.73; C24 0.07 -1.97 6.99; H25 0.40 -2.91 7.46; H26 -0.61 -1.45 7.68; H27 -0.48 -2.21 6.07; C28 -3.12 -0.07 5.31; H29 -3.04 -1.05 5.80; H30 -2.36 0.59 5.74; H31 -4.11 0.35 5.52; C32 -2.94 -0.23 3.80; H33 -3.04 0.76 3.32; C34 -4.04 -1.14 3.25; H35 -3.94 -1.31 2.17; H36 -4.05 -2.11 3.76; H37 -5.01 -0.66 3.41; N38 -1.57 -0.68 3.50; C39 -1.37 -1.83 2.85; H40 -2.18 -2.51 2.57; C41 0.00 -2.23 2.75; H42 0.30 -3.13 2.21; N43 0.86 -1.44 3.38; C44 2.30 -1.65 3.12; H45 2.40 -1.68 2.01; C46 2.81 -2.99 3.65; H47 3.85 -3.14 3.32; H48 2.22 -3.84 3.26; H49 2.78 -3.03 4.75; C50 3.13 -0.47 3.60; H51 3.18 -0.41 4.70; H52 4.16 -0.57 3.21; H53 2.72 0.48 3.22"}, "run_times": ["a search for a fragment's poses with the learned potential PET-MAD (197 atoms): 2,518 s on 16 vCPUs (AMD EPYC).", "relaxations with a learned potential, and not DFT (197 atoms): 70 s on one shared H100.", "rev-vdW-DF2 relaxation of a slab, 5 runs (144 to 197 atoms): 66 to 1,775 s each on 16 vCPUs (AMD EPYC).", "rev-vdW-DF2 single point on a slab, with a search for lower electronic states, 2 runs (144 atoms): 60 to 1,270 s each on 16 vCPUs (AMD EPYC).", "r²SCAN+rVV10 single point on a slab, with a search for lower electronic states (144 atoms): 393 s on 16 vCPUs (AMD EPYC).", "optB88-vdW single point on a slab, with a search for lower electronic states (144 atoms): 122 s on 16 vCPUs (AMD EPYC).", "RPBE single point on a slab, with a search for lower electronic states (144 atoms): 95 s on 16 vCPUs (AMD EPYC).", "rev-vdW-DF2 single point on a slab, with a search for lower electronic states (197 atoms): 578 s on 32 vCPUs (AMD EPYC).", "rev-vdW-DF2 force constants of an adsorbate by finite differences in the DFT code, 9 runs (197 atoms): 1,562 to 4,358 s each on 16 vCPUs (AMD EPYC, Intel Xeon).", "r²SCAN+rVV10 single point on a slab, with a search for lower electronic states (197 atoms): 778 s on 32 vCPUs (AMD EPYC).", "optB88-vdW single point on a slab, with a search for lower electronic states (197 atoms): 610 s on 32 vCPUs (AMD EPYC).", "RPBE single point on a slab, with a search for lower electronic states (197 atoms): 348 s on 32 vCPUs (AMD EPYC)."]}